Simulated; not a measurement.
{"formula": "MgS2O7", "space_group": "P-1", "property": "point defect", "of": {"defect": "F on O's site", "site": ["O", "2i", 0.1597, 0.3208, 0.6034]}, "method": {"name": "r²SCAN supercell at one k-point, searched from several starting structures in PBEsol, corrected for its size, and set against HSE06's band edges", "program": "VASP 6.6.1, with our DFT code for the band edges and the permittivity, and pydefect 0.10.1 for the correction"}, "notes": ["Only the nearest neighbours are listed, so longer bonds may be left out.", "The remaining notes are on the crystal's structure and ground state.", "The gap in r²SCAN is typically 20 to 30% too narrow, by our tests."], "caution": "Some of these results are doubtful; see the notes after them.", "structure": {"cell": {"a": 4.912, "b": 6.978, "c": 8.241, "alpha": 92.39, "beta": 94.72, "gamma": 105.92}, "sites": [["Mg", "1a", 0, 0, 0], ["Mg", "1h", 0.5, 0.5, 0.5], ["S", "2i", 0.0032, 0.6427, 0.2661], ["S", "2i", 0.3689, 0.7506, 0.811], ["O", "2i", 0.0885, 0.8072, 0.1643], ["O", "2i", 0.1597, 0.3208, 0.6034], ["O", "2i", 0.159, 0.8596, 0.8199], ["O", "2i", 0.2175, 0.5245, 0.8624], ["O", "2i", 0.2308, 0.5571, 0.3155], ["O", "2i", 0.3969, 0.1894, 0.0633], ["O", "2i", 0.4464, 0.7294, 0.6469]], "relaxed_in": "r²SCAN", "starting_structure": "a calculated one from the Materials Project"}, "values": {"stable_charges": null, "transition_levels": null, "formation_energy_with_fermi_level_at_valence_band_top_eV": null, "formation_energy_with_fermi_level_in_mid_gap_eV": null}, "ground_state": {"method": "r²SCAN", "program": "our DFT code", "energy_above_hull_meV_per_atom": 0, "magnetic_order": "none"}, "notes_on_the_results": {"notes": ["Charges from +1 to −3 were calculated, in a supercell of 60 atoms whose images lie 9.6 Å apart. There, at one mean-value k-point, away from Γ, VASP relaxed 18 defect structures with PBEsol, and then, with r²SCAN, the best at each charge that the defect held. A relaxation stops, often at its first step in the second functional, once it is predicted to gain under 4 meV more in the first or 8 meV in the second, and that gain is counted. One that runs out of steps may have up to 50 meV left. The size correction (after Kumagai and Oba) uses a static permittivity of 3.8 to 5.1 by axis. Of three sites it is on the one that is lowest at a charge of +1, by 0.16 and 0.51 eV in PBEsol. Its other charges were started only there, and on another site its levels may differ. Of the seven sites that O has, only three were calculated.", "The band edges are HSE06's, by our DFT code, 7.9 eV apart. Aligned by the mean electrostatic potential, HSE06's valence-band top lies 0.87 eV below r²SCAN's, and its conduction-band bottom 0.44 eV above r²SCAN's, whose gap is 6.55 eV with the supercell's settings. Unless it is said below, a deep level stays put while those edges move, so its depth changes by that edge's shift.", "The defect's levels aren't settled, since at a charge of −3 the whole cell rearranged. Started from the same rearrangement, the perfect supercell gains nothing that matters in PBEsol, so the rearrangement is the defect's own, and reaches too far for this cell.", "The study goes on without counting those runs of the defect, so none of the numbers below is settled. That leaves no calculated state at a charge of −3, though one there may be stable. It may lie far lower, so any formation energy below may be far too high, and any charge beyond those that were calculated is a guess. As the Fermi level rises through the gap, the defect's charge goes from +1 to 0, then −1, then −2. (+1/0) isn't settled: it comes out 2.80 eV above the valence-band top and 5.06 eV below the conduction-band bottom, but would move towards the trapped hole's level by as much as that one is too deep. The crossing (+1/−1) doesn't depend on that, and lies 3.56 eV above the valence-band top. (0/−1) lies 4.31 eV above the valence-band top and 3.55 eV below the conduction-band bottom: its hole traps itself on and around one S (one with 1 F and 2 O neighbours). That comes from the closed shell's own orbital, counted from the band edge, which avoids the self-interaction that spreads such a carrier. This level moves with that edge, so HSE06's shift is no part of its depth. (−1/−2) lies 6.38 eV above the valence-band top and 1.48 eV below the conduction-band bottom.", "At a charge of +1, it has 1 S at 1.58 Å, where O had 1 S at 1.45 Å and 1 Mg at 2.06 Å (of which 1 Mg is now 2.42 Å away). At a charge of −1, it has 1 Mg at 1.99 Å and 1 S at 2.02 Å, where O had 1 S at 1.45 Å and 1 Mg at 2.06 Å, and lies 0.9 Å off the site, and one O atom has moved 0.7 Å away from the defect's site. At a charge of −2, with one unpaired electron and 54% of the atoms' spin on one S, it has 1 Mg at 1.82 Å, where O had 1 S at 1.45 Å and 1 Mg at 2.06 Å (of which 1 S is now 2.57 Å away), and lies 0.6 Å off the site, and one S atom has moved 1.6 Å off its site. At a charge of 0 the defect has the trapped hole. 33% of its orbital is on one S, with 32% on one F and 32% in all on three O nearby. The S's 2 bonds to O, of 1.47 Å, shorten by 0.03 Å, and its bond to F, of 2.02 Å, lengthens by 0.05 Å. At one F, the angle between its two bonds opens from 99° to 108°. Of the atoms that hold it, one F and one O close from 3.99 to 3.34 Å. Another bond of 2.33 Å, between one O and one S, shortens by 0.60 Å.", "Formation energy, not settled: 1.38 eV with the Fermi level in mid-gap (−1.42 eV at the valence-band top and −3.65 eV at the conduction-band bottom), under the conditions of growth that favour the defect most, with chemical potentials, counted from the elements at 0 K, of −2.72 eV for F and −1.70 eV for O, in equilibrium with elemental S, solid MgF₂ from the Materials Project and solid MgS₂O₆F₂ (structure by analogy). Where the energy is below zero, the defect would form until it had moved the Fermi level.", "At a charge of 0 the defect can capture an electron from the conduction-band bottom, which frees 3.55 eV. Its luminescence isn't settled, since its levels aren't, so these numbers are only for information. The atoms then move, by 4.4 amu^½ Å in mass-weighted distance, and give 2.19 eV to phonons, so the emission peaks at 1.36 eV. Of that relaxation, 0.46 eV is the correction for the cell's size, mostly for the ions' polarisation beyond it. The motion and its forces are only those within the cell. By the forces that set off that motion, the phonons' mean energy is 75 meV, and so the Huang–Rhys factor is 29. That makes the band 0.96 eV wide at half its height in the cold, and 1.01 eV at 300 K. The two states' parabolas cross 0.21 eV up, which is the classical barrier to capture without light. Any error in HSE06's gap passes into these energies.", "At a charge of −3 at least one starting structure didn't settle, or rearranged the whole cell, and is left out.", "These further numbers aren't settled. A state at a charge of −3 isn't counted, since the whole cell rearranged. If it is counted, then by r²SCAN's own states, at +1, 0, −1, −2 and −3, without the trapped one, (−1/−3) lies 2.93 eV below the conduction-band bottom."], "on_the_method": {"known_error": "Twenty donors' levels were 0.15 eV from measured ones on average, but the seven deeper than 0.1 eV were 0.4 off and the worst 1.4; formation energies were 0.5 eV off for Schottky and Frenkel pairs, nearly all in halides, and a like calculation of neutral oxygen vacancies was 0.8 eV off."}}, "run_times": {"this_property": ["Our DFT code, r²SCAN single point (20 atoms, 40 k-points): 12 s on 4 vCPUs (Intel Xeon 6975P-C).", "Our DFT code, HSE06 single point (20 atoms, 24 k-points): 55 s on 16 vCPUs (Intel Xeon).", "Our DFT code, r²SCAN single point with band energies (20 atoms, 72 k-points, bands at 4 k-points): 14 s on 4 vCPUs (AMD EPYC 9R45).", "Our DFT code, r²SCAN DFPT Γ-point phonons, permittivity and Born charges with their ground state (20 atoms, 40 k-points, further k-points of its own for the field's response): 4 s on one H100 GPU.", "pydefect, finite-size charge corrections, 23 runs: 1 to 3 s each on 4 vCPUs, summing to 47 s.", "Its runs, timed or not, include those on the perfect crystal, and any on an element, but not those behind its hull of competing phases."]}}